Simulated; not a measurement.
{"formula": "CaPd3P", "space_group": "Aea2", "property": "relaxed structure and formation energy", "method": {"name": "r²SCAN", "program": "dft", "known_error": "On compounds other than oxides and halides in our tests, it missed measured formation enthalpies by 0.06 eV per atom and volumes by 1.6% on average. Its competing phases and elements may have used one too. Put on one zero, their energies agreed within 0.13 meV per atom in nine of ten, but about one magnetic run in fifty ended in another state."}, "notes": ["A learned potential took the relaxation's first steps, and DFT finished it. No distortion of lower symmetry was looked for, except any that an order of spins or orbitals brings, so the crystal may be unstable against one.", "The hull is built from a list of measured and predicted phases of these elements, in the same method. Most of those were relaxed by a learned potential and then loosely by DFT, which in a few left the potential's cell as it was.", "In our tests the cohesive energies of 22 transition metals missed by 0.4 eV per atom on average, and a compound carries its elements' errors in proportion.", "The states at the Fermi level are averaged over about 0.1 eV.", "A label such as Ca1 counts that element's sites, in the structure's order.", "Our list of phases has no other structure of this formula, so none was compared."], "values": {"formation_energy_eV_per_atom": -0.852, "energy_above_hull_meV_per_atom": 0, "cohesive_energy_eV_per_atom": 4.41, "band_gap_eV": 0.0, "states_at_fermi_level_per_eV_per_atom": 0.29, "unenhanced_sommerfeld_coefficient_mJ_per_K2_per_mol_of_atoms": 0.68, "density_g_per_cm3": 7.27, "volume_Å3_per_atom": 17.82, "magnetic_order": "none", "dimensions_of_bonding": 3, "is_polar": true, "nearest_neighbours_Å": {"Pd–P": 2.29, "Ca–Pd": 2.98}, "neighbours": {"Ca1": "12 Pd at 3.01 to 3.39 Å and 2 P at 3.21 Å", "Ca2": "12 Pd at 2.98 to 3.43 Å and 2 P at 3.04 Å", "Pd1": "2 P at 2.30 and 2.36 Å (160° apart), 6 Pd at 2.83 to 3.07 Å and 4 Ca at 3.06 to 3.34 Å", "Pd2": "2 P at 2.34 and 2.36 Å (146° apart), 5 Pd at 2.83 to 3.07 Å and 4 Ca (2 at 2.98 to 3.01 and 2 at 3.39 to 3.43 Å)", "Pd3": "2 P at 2.29 and 2.42 Å (166° apart), 5 Pd at 2.83 to 2.97 Å and 4 Ca at 3.12 to 3.22 Å", "P": "6 Pd at 2.29 to 2.42 Å and 2 Ca at 3.04 and 3.21 Å"}, "shortest_distances_of_other_pairs_Å": {"Ca–Ca": 3.94}, "lowest_mixture_of_other_formulas": [{"formula": "Ca2Pd6P", "space_group": "R-3m", "share_of_atoms": 0.493, "formation_energy_eV_per_atom": -0.799, "structure_is_by_analogy": true}, {"formula": "Ca2Pd4P3", "space_group": "I-4m2", "share_of_atoms": 0.319, "formation_energy_eV_per_atom": -0.978, "structure_is_by_analogy": true}, {"formula": "Ca3Pd20P6", "space_group": "Fm-3m", "share_of_atoms": 0.187, "formation_energy_eV_per_atom": -0.703, "structure_is_from": "Alexandria"}], "energy_above_that_mixture_meV_per_atom": -14}, "structure": {"cell": {"a": 8.895, "b": 9.136, "c": 8.773}, "sites": [["Ca", "4a", 0, 0, 0], ["Ca", "4a", 0, 0, 0.449], ["Pd", "8b", 0.0434, 0.219, 0.7096], ["Pd", "8b", 0.2161, 0.2524, 0.9809], ["Pd", "8b", 0.2221, 0.4497, 0.2298], ["P", "8b", 0.1946, 0.1865, 0.2399]], "relaxed_in": "r²SCAN", "before_relaxation": {"source": "a calculated one from the Open Quantum Materials Database", "space_group": "Aea2", "cell": {"a": 8.983, "b": 9.176, "c": 8.837}, "sites": [["Ca", "4a", 0, 0, 0], ["Ca", "4a", 0, 0, 0.4484], ["Pd", "8b", 0.0437, 0.2193, 0.71], ["Pd", "8b", 0.2161, 0.2524, 0.9814], ["Pd", "8b", 0.2217, 0.4519, 0.2301], ["P", "8b", 0.1941, 0.1886, 0.2407]]}}, "notes_on_the_results": {"notes": ["The formation energy is relative to fcc Ca, fcc Pd (ferromagnetic in r²SCAN, unlike the real metal; the moments lower it by about 10 meV per atom) and black P (measured enthalpies start from red P or else from white P, which lies higher).", "The relaxed crystal is itself among the listed phases, one from OQMD.", "No lower state came from starting with parallel spins.", "Its electrons could fill whole bands, but these overlap the next by at least 0.76 eV."]}, "run_times": {"relaxation_and_ground_state": ["r²SCAN single point, 2 runs (20 atoms): 33 s (108 k-points, light settings) and 36 s (32 k-points, spin-polarised) on 4 vCPUs (AMD EPYC).", "r²SCAN single point, 3 runs (20 atoms): from 20 s (108 k-points, spin-polarised, light settings) to 26 s (256 k-points) on 16 vCPUs (AMD EPYC), summing to 68 s.", "r²SCAN relaxation (20 atoms, 108 k-points, 6 steps): 24 s on 16 vCPUs (AMD EPYC).", "r²SCAN single point with band energies (20 atoms, 144 k-points, bands at 108 k-points): 42 s on 16 vCPUs (AMD EPYC).", "Together these used 40 vCPU-minutes."]}}